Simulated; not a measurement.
{"formula": "ScV0.75P0.25O4", "space_group": "I4_1/amd", "property": "random alloy", "of": {"alloy": "ScV1-xPxO4", "x": 0.25}, "method": {"name": "r²SCAN on a special quasirandom cell of 96 atoms, at 0 K and without the entropy of mixing; the gap is HSE06's without spin–orbit coupling, self-consistent on one k-point, plus what a dense mesh adds in the end members, and with degenerate band edges averaged", "program": "The DFT code, and icet 4.0 for the arrangement", "known_error": "In our tests on 35 oxides of early transition metals to which it gave over 4 eV, HSE06's gap was always wider than the measured one, mostly an edge of absorption, by 1.0 eV on average."}, "notes": ["A point with no name holds a band edge of an end member, and in the alloy may lie on a valley's slope.", "In our tests two codes' mixing energies differed by up to 1.3 meV per atom, which here would be 0.04 eV in the interaction parameter.", "The cell holds only 4 P atoms, so it is a rough stand-in for a random alloy, above all for the bowing.", "The distances are means over each shared site's 4 nearest atoms.", "Our list of phases has no other structure of this formula, so none was compared.", "Coordinates of k are in the reciprocal axes of the conventional cell."], "caution": "Some of these results are doubtful; see the notes after them.", "values": {"band_gap_eV": 4.35, "band_gap_with_spin_orbit_eV": 4.35, "gap_type": null, "valence_top_at": "Γ", "conduction_bottom_at": "Γ", "gaps_to_the_conduction_edge_at_other_points_eV": {"near k = (0, 0, 0.16)": 4.45}, "bowing_at_this_x_eV": 2.79, "end_members_gaps_in_this_structure_eV": {"ScVO4": 4.16, "ScPO4": 6.7}, "mixing_energy_meV_per_atom": 3.0, "interaction_parameter_eV_per_shared_site": 0.095, "formation_energy_eV_per_atom": -3.142, "density_g_per_cm3": 3.76, "volume_Å3_per_atom": 11.41, "volume_above_vegards_law_percent": 0.0, "mean_nearest_neighbour_distances_Å": {"V–O": 1.7, "P–O": 1.54}}, "structure": {"origin_choice": 2, "cell": {"a": 6.731, "c": 6.041}, "sites": [["Sc", "4a", 0, 0.75, 0.125], [{"V": 0.75, "P": 0.25}, "4b", 0, 0.25, 0.375], ["O", "16h", 0, 0.0602, 0.1994]], "relaxed_in": "r²SCAN", "starting_structure": "one between the relaxed ScVO4 and ScPO4, both begun in the structure of ScVO4, which is a measured one from the Crystallography Open Database"}, "ground_state": {"method": "r²SCAN", "program": "dft", "energy_above_hull_meV_per_atom": 3}, "notes_on_the_results": {"notes": ["The direct and indirect gaps are too close to tell which is the smaller.", "The bowing is of the gap at Γ, which is 4.16 eV in ScVO4 and 6.99 in ScPO4.", "The structure is the supercell's average, in ScVO4's symmetry, and the atoms lie up to 0.15 Å from its sites. A learned potential took the relaxation's first steps, and DFT finished it.", "The formation energy is relative to hcp Sc (ferromagnetic in r²SCAN, unlike the real metal; the moments lower it by about 40 meV per atom), black P (measured enthalpies start from red P or else from white P, which lies higher), bcc V and O₂ molecules."]}, "run_times": {"this_property": ["r²SCAN single point, 6 runs (12 atoms): from 3 s (4×4×4 k-mesh) to 18 s (4×4×4 k-mesh, spin-polarised) on 4 vCPUs (AMD EPYC), summing to 40 s.", "r²SCAN relaxation, 2 runs (12 atoms): 12 s (72 k-points, 7 steps) and 29 s (4×4×4 k-mesh, 5 steps) on 4 vCPUs.", "r²SCAN relaxation (96 atoms, 2×2×2 k-mesh, 5 steps): 2.8 min on 16 vCPUs (AMD EPYC).", "r²SCAN single point with band energies, 7 runs (12 atoms): from 2 s (2×2×2 k-mesh, bands at 4 k-points) to 7 s (4×4×4 k-mesh, bands at 50 k-points) on 4 vCPUs, summing to 32 s.", "r²SCAN single point with band energies (96 atoms, 1 k-point, bands at 5 k-points): 44 s on 16 vCPUs (AMD EPYC).", "The learned potential PET-MAD, first guess at the structure, which DFT may not use (12 atoms): 19 s on 4 vCPUs (Intel Xeon).", "The learned potential PET-MAD, relaxations of the shaken end members, with the choice of their supercell (96 atoms): 44 s on 4 vCPUs (Intel Xeon).", "HSE06 single point with band energies, 4 runs (12 atoms, bands at 4 k-points): from 11 s (2×2×2 k-mesh) to 20 s (45 k-points) on 16 vCPUs (AMD EPYC), summing to 67 s.", "icet and the learned potential PET-MAD, search for a special quasirandom structure, and its relaxation to start DFT from (96 atoms): 46 s on 4 vCPUs (Intel Xeon).", "r²SCAN+SOC single point with band energies, 2 runs (12 atoms, 2×2×2 k-mesh, bands at 4 k-points): 10 to 11 s each on 4 vCPUs (AMD EPYC).", "HSE06 single point with unfolded bands (96 atoms, 1 k-point, bands at 2 k-points): 7.0 min on 16 vCPUs (AMD EPYC).", "Together these used 3.4 vCPU-hours.", "Its runs, timed or not, include those on its pure end members."]}}